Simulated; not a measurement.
{"formula": "ScCoGa2", "space_group": "Cmcm", "property": "surface energy and work function", "of": {"face": "(0 0 1)", "termination": "Ga, with ScCo at 1.29 Å beneath it as cut"}, "method": {"name": "r²SCAN on a slab", "program": "dft", "known_error": "In our r²SCAN tests, work functions were 0.2 eV too low on average and up to 0.7 (37 faces of 16 crystals), and five elements' mean surface energies within 21% of measurement; compounds' are untested."}, "notes": ["The slab has no spin, so any moment that Co would take up at the face is left out.", "The surface stress is rough: in our test on one face of a metal, it went from 0.8 to 1.9 N/m with the mesh and the thickness.", "The slab is bare and stoichiometric. A learned potential (PET-OMat) chose its cut and starting positions, from which r²SCAN relaxed it. A reconstruction may have been missed, and no other thickness was tried.", "The remaining notes are on the crystal's structure and ground state.", "r²SCAN puts the magnetic metals Cr, Fe and Co too low in energy beside many of their compounds, so one that has been made can seem unstable, most of all where that element is among its competing phases."], "values": {"surface_energy_J_per_m2": 1.67, "work_function_eV": 4.45, "tensile_surface_stress_averaged_over_directions_N_per_m": 2.4, "outer_atoms_move_out_from_slab_middle_A": {"Ga": -0.03}}, "structure": {"cell": {"a": 3.986, "b": 9.435, "c": 6.49}, "sites": [["Sc", "4c", 0, 0.0714, 0.25], ["Co", "4c", 0, 0.7934, 0.25], ["Ga", "8f", 0, 0.3579, 0.0516]], "relaxed_in": "r²SCAN", "starting_structure": "a calculated one from the Open Quantum Materials Database", "slab": {"atoms": 16, "thickness_A": 13.0, "surface_cell": {"a": 3.99, "b": 5.12, "gamma": 67.1}}}, "ground_state": {"method": "r²SCAN", "program": "dft", "energy_above_hull_meV_per_atom": 25, "magnetic_order": "none"}, "notes_on_the_results": {"notes": ["The cut breaks 21.3 Sc–Ga (2.87 Å), 16.0 Ga–Ga (2.76 to 2.93 Å), 10.6 Co–Ga (2.42 Å) and 5.3 Sc–Sc (3.51 Å) bonds per nm², for the two new faces together."]}, "run_times": {"this_property": ["The learned potential PET-OMat, first guess at the structure, which DFT may not use (8 atoms): 8 s on 4 vCPUs (Intel Xeon).", "The learned potential PET-OMat, screening and relaxations of candidate slabs, 3 runs (at most 112 atoms): from 26 s (1 face) to 2.7 min (13 faces) on 16 vCPUs (AMD EPYC), summing to 3.7 min.", "r²SCAN relaxation in a fixed cell, 3 runs (cell with vacuum, 4 steps): from 32 s (16 atoms, 100 k-points) to 34 s (24 atoms, 50 k-points) on 16 vCPUs, summing to 1.7 min.", "r²SCAN single point, 6 runs: from 10 s (8 atoms, 1,764 k-points) to 44 s (16 atoms, 196 k-points, cell with vacuum) on 16 vCPUs, summing to 2.5 min.", "Together these used 2.1 vCPU-hours.", "These runs were for 3 cuts of its faces together."]}}